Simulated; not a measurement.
{"formula": "C7H17Cl2F3N2O4Pt", "space_group": "P-1", "property": "relaxed structure and formation energy", "method": {"name": "r²SCAN+rVV10", "program": "dft", "known_error": "On molecular and organic crystals with hydrogen in our tests, none with a Hubbard U, it put 14 formation energies 0.1 eV per atom below their measured enthalpies, and made volumes 5% too small, on average. Its competing phases and elements may have used any of our builds. Put on one zero, their energies agreed within 0.13 meV per atom in nine of ten, but about one magnetic run in fifty ended in another state."}, "notes": ["The values with spin–orbit coupling rest on a further run, with no atom moved. All the others leave it out.", "The hull is built from a list of measured and predicted phases of these elements, in the same method. Most of those were relaxed by a learned potential and then loosely by DFT, which in a few left the potential's cell as it was.", "In our tests the cohesive energies of 22 transition metals missed by 0.4 eV per atom on average, and a compound carries its elements' errors in proportion.", "The formation energy leaves out zero-point energy, which matters with so much hydrogen, and in our tests those of compounds rich in N–H bonds lay 0.06 to 0.19 eV per atom below their measured enthalpies.", "The cohesive energy is relative to free atoms, and not to free molecules.", "An organic compound can lie far above the hull and still keep, since its bonds change only over high barriers.", "The groups are judged by their atoms' distances, and leave out bonds to metals.", "A label such as N1 counts that element's sites, in the structure's order.", "Our list of phases has no other structure of this formula, so none was compared.", "In a crystal of molecules, the gap in r²SCAN+rVV10 was typically 35 to 45% narrower than by G₀W₀ in our tests."], "structure": {"cell": {"a": 6.093, "b": 7.906, "c": 15.422, "alpha": 101.62, "beta": 93.75, "gamma": 108.01}, "sites": [["N", "2i", 0.0957, 0.1039, 0.1767], ["N", "2i", 0.2434, 0.4356, 0.307], ["H", "2i", 0.0084, 0.5616, 0.3612], ["H", "2i", 0.0265, 0.497, 0.7576], ["H", "2i", 0.0544, 0.9781, 0.8659], ["H", "2i", 0.0409, 0.3215, 0.1318], ["H", "2i", 0.215, 0.6919, 0.3027], ["H", "2i", 0.2137, 0.0341, 0.1727], ["H", "2i", 0.1931, 0.9413, 0.4174], ["H", "2i", 0.2681, 0.2534, 0.088], ["H", "2i", 0.3895, 0.1572, 0.4757], ["H", "2i", 0.3362, 0.5467, 0.445], ["H", "2i", 0.3625, 0.8998, 0.7893], ["H", "2i", 0.3779, 0.8098, 0.6908], ["H", "2i", 0.425, 0.5504, 0.2088], ["H", "2i", 0.5065, 0.3718, 0.2392], ["H", "2i", 0.4972, -0.0042, 0.41], ["H", "2i", 0.478, 0.5684, 0.6053], ["H", "2i", 0.4614, 0.3485, 0.623], ["Pt", "2i", 0.0396, 0.1652, 0.3068], ["C", "2i", 0.0991, 0.5554, 0.3027], ["C", "2i", 0.1879, 0.2779, 0.1484], ["C", "2i", 0.3117, 0.7108, 0.0201], ["C", "2i", 0.3522, 0.0501, 0.4143], ["C", "2i", 0.3589, 0.4161, 0.224], ["C", "2i", 0.4232, 0.5222, 0.3868], ["C", "2i", 0.488, 0.1178, 0.9266], ["O", "2i", 0.266, 0.7945, 0.7349], ["O", "2i", 0.2998, 0.0806, 0.9561], ["O", "2i", 0.3358, 0.1194, 0.3369], ["O", "2i", 0.4601, 0.9587, 0.1452], ["Cl", "2i", 0.0292, 0.7474, 0.5467], ["Cl", "2i", 0.1793, 0.1401, 0.7077], ["F", "2i", 0.1008, 0.721, 0.0328], ["F", "2i", 0.3296, 0.5636, 0.0477], ["F", "2i", 0.3215, 0.678, 0.9316]], "relaxed_in": "r²SCAN+rVV10", "before_relaxation": {"source": "a measured one from the Crystallography Open Database", "space_group": "P-1", "cell": {"a": 6.184, "b": 8.066, "c": 15.537, "alpha": 102.22, "beta": 92.75, "gamma": 108.66}, "sites": [["N", "2i", 0.0899, 0.1, 0.1803], ["N", "2i", 0.2285, 0.4296, 0.3075], ["H", "2i", 0.011, 0.5628, 0.3555], ["H", "2i", 0.0333, 0.5103, 0.7501], ["H", "2i", 0.0447, 0.9737, 0.8548], ["H", "2i", 0.0579, 0.3126, 0.1327], ["H", "2i", 0.1834, 0.6648, 0.295], ["H", "2i", 0.1937, 0.0394, 0.176], ["H", "2i", 0.218, 0.9348, 0.4046], ["H", "2i", 0.2657, 0.2496, 0.0971], ["H", "2i", 0.313, 0.1336, 0.4681], ["H", "2i", 0.3291, 0.5381, 0.4405], ["H", "2i", 0.3423, 0.8825, 0.7812], ["H", "2i", 0.3576, 0.7888, 0.6931], ["H", "2i", 0.4056, 0.527, 0.209], ["H", "2i", 0.4826, 0.3724, 0.2375], ["H", "2i", 0.4889, 0.0424, 0.4241], ["H", "2i", 0.4972, 0.5508, 0.6071], ["H", "2i", 0.4984, 0.3594, 0.6198], ["Pt", "2i", 0.03, 0.1645, 0.3087], ["C", "2i", 0.0849, 0.5469, 0.3014], ["C", "2i", 0.1843, 0.2706, 0.1495], ["C", "2i", 0.3077, 0.7136, 0.0241], ["C", "2i", 0.3369, 0.0539, 0.4151], ["C", "2i", 0.3488, 0.4097, 0.2253], ["C", "2i", 0.4059, 0.5224, 0.3872], ["C", "2i", 0.4906, 0.1223, 0.9222], ["O", "2i", 0.2702, 0.801, 0.7335], ["O", "2i", 0.3043, 0.0904, 0.9507], ["O", "2i", 0.3234, 0.1282, 0.3401], ["O", "2i", 0.4554, 0.9581, 0.1481], ["Cl", "2i", 0.0418, 0.7465, 0.5468], ["Cl", "2i", 0.1819, 0.1353, 0.7036], ["F", "2i", 0.1029, 0.731, 0.0347], ["F", "2i", 0.31, 0.5671, 0.0506], ["F", "2i", 0.3214, 0.6796, 0.9374]]}}, "values": {"formation_energy_eV_per_atom": -0.616, "energy_above_hull_meV_per_atom": 245, "cohesive_energy_eV_per_atom": 4.12, "band_gap_eV": 2.51, "gap_is_direct": false, "least_direct_gap_eV": 2.53, "density_g_per_cm3": 2.5, "volume_Å3_per_atom": 9.52, "magnetic_order": "none", "formation_energy_with_spin_orbit_eV_per_atom": -0.618, "band_gap_with_spin_orbit_eV": 2.54, "least_direct_gap_with_spin_orbit_eV": 2.56, "covalent_groups_of_non_metals_per_formula_unit": {"C4H12N2": 1, "CH3O": 1, "H2O": 1, "C2F3O2": 1}, "dimensions_of_bonding": 0, "is_polar": false, "nearest_neighbours_Å": {"H–O": 0.99, "N–H": 1.03, "H–C": 1.09, "C–O": 1.23, "C–F": 1.34, "N–C": 1.48, "Pt–O": 1.99, "Pt–Cl": 2.33}, "neighbours": {"N1": "2 H at 1.03 Å (108° apart), 1 C at 1.48 Å and 1 Pt at 2.04 Å (C–N–Pt 108°)", "N2": "3 C (1 at 1.48, 1 at 1.49 and 1 at 1.50 Å) and 1 Pt at 2.11 Å", "H1, H2, H4, H5, H7, H8, H9, H10, H13, H14, H15, H16 and H17": "1 C at 1.09 to 1.10 Å", "H3 and H6": "1 N at 1.03 Å, facing 1 O at 1.82 to 1.83 Å (N–H···O 163 to 166°)", "H11": "1 O at 1.05 Å, facing 1 O at 1.45 Å (O–H···O 167°)", "H12": "1 O at 0.99 Å, facing 1 O at 1.77 Å (O–H···O 152°)", "Pt": "2 O at 1.99 and 2.07 Å, 2 N at 2.04 and 2.11 Å and 2 Cl at 2.33 Å [PtO₂N₂Cl₂ octahedron, angles 85 to 97°]", "C1 and C6": "3 H at 1.09 Å and 1 N at 1.48 to 1.49 Å", "C2 and C5": "2 H at 1.09 Å (108° apart), 1 N at 1.48 to 1.50 Å and 1 C at 1.50 Å (N–C–C 108 to 110°)", "C3": "3 F (1 at 1.34 and 2 at 1.35 Å) and 1 C at 1.55 Å", "C4": "3 H (2 at 1.09 and 1 at 1.10 Å) and 1 O at 1.42 Å", "C7": "2 O at 1.23 and 1.26 Å (129° apart) and 1 C at 1.55 Å", "O1": "2 H at 0.99 and 1.05 Å (100° apart) and 1 Pt at 2.07 Å", "O2 and O4": "1 C at 1.23 to 1.26 Å", "O3": "1 C at 1.42 Å and 1 Pt at 1.99 Å (C–O–Pt 116°)", "Cl1 and Cl2": "1 Pt at 2.33 Å", "F1, F2 and F3": "1 C at 1.34 to 1.35 Å"}, "lowest_mixture_of_other_formulas": [{"formula": "(H3O)F", "space_group": "Pnma", "share_of_atoms": 0.417, "formation_energy_eV_per_atom": -1.363, "structure_is_from": "the Materials Project"}, {"formula": "NH4Cl", "space_group": "P-43m", "share_of_atoms": 0.333, "formation_energy_eV_per_atom": -0.706, "structure_is_from": "the Materials Project"}, {"formula": "C", "share_of_atoms": 0.181}, {"formula": "CO2", "space_group": "Pa-3", "share_of_atoms": 0.042, "formation_energy_eV_per_atom": -1.384, "structure_is_from": "the Materials Project"}, {"formula": "Pt", "share_of_atoms": 0.028}], "energy_above_that_mixture_meV_per_atom": 245}, "measured": ["Measured at 100 K: a = 6.184 Å, b = 8.066 Å, c = 15.537 Å, α = 102.22°, β = 92.75° and γ = 108.66° (Pichler et al., Journal of medicinal chemistry, 2012; COD 1508520). The relaxed volume is 3.7% smaller. In the measured cell, the relaxed fractional coordinates put every atom but H within 0.14 Å of its measured place, and every H within 0.45 Å. A measured place of H is often rough, above all where it was found with X-rays, which hardly see H and put it too near the atom that it is bonded to."], "notes_on_the_results": {"notes": ["DFT reaches this structure both by itself and after a learned potential has taken the relaxation's first steps. No distortion of lower symmetry was looked for, except any that an order of spins or orbitals brings, so the crystal may be unstable against one.", "The strongest bonds, judged by their lengths, form separate PtC₅O₂N₂H₁₇Cl₂ and C₂O₂F₃ groups, and the shortest contact between those is H–O at 1.45 Å. Between atoms other than H it is O–O at 2.48 Å.", "The formation energy is relative to N₂ molecules, H₂ molecules, fcc Pt, graphite, O₂ molecules, Cl₂ molecules and F₂ molecules.", "No moments survive from a start with parallel spins.", "The band gap is indirect, from a point near k = (0.13, 0.17, −0.17) to the zone-boundary point k = (0, 0.5, −0.5). At their nearest, the two edges' k-points lie 0.28 Å⁻¹ apart. The least direct gap lies at a point near k = (0.08, 0.41, −0.34). Here k is in the reciprocal axes of the conventional cell."]}, "run_times": {"relaxation_and_ground_state": ["The learned potential PET-MAD, first guess at the structure, which DFT may not use (72 atoms): 57 s on 4 vCPUs (AMD EPYC).", "r²SCAN+rVV10 single point, 3 runs (72 atoms): from 14 s to 29 s (both of those: 18 k-points, spin-polarised) on 16 vCPUs, summing to 60 s.", "r²SCAN+rVV10 relaxation, 3 runs (72 atoms): from 46 s (72 k-points, 2 steps) to 91 s (18 k-points, 14 steps) on 16 vCPUs (Intel Xeon), summing to 3.2 min.", "r²SCAN+rVV10 single point with band energies, 3 runs (72 atoms, 18 k-points): from 20 s (bands at 60 k-points) to 55 s (bands at 71 k-points) on 16 vCPUs, summing to 1.7 min.", "r²SCAN+rVV10+SOC single point with band energies (72 atoms, 12 k-points, bands at 12 k-points): 21 s on 16 vCPUs (AMD EPYC).", "Together these used 1.7 vCPU-hours."]}}